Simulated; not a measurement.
{"formula": "Ca3AuZn", "space_group": "C2/m", "property": "optical response and colour of a metal", "method": {"name": "r²SCAN", "program": "dft", "known_error": "In our tests on 21 metals, its reflectance near 633 nm missed the measured one by 4 percentage points in the median, but by 19 to 28 in copper, TiN and AuAl₂, and in an earlier test by 38 in VN."}, "notes": ["The spectrum is that of independent particles, without local fields or spin–orbit coupling. The free electrons' damping isn't calculated, but taken as 0.1 eV. The transitions between bands are smeared by 0.1 eV, and their lifetimes, which would smooth peaks and dips, are left out.", "A reflectance is a flat surface's at normal incidence, and the colour is that of its mirror reflection in daylight. They and ε are means over polarisations. The film is free-standing and has that mean ε, and the sunlight is AM1.5G. The sphere is far smaller than the wavelength, and a value for a range is a mean over photon energy.", "r²SCAN puts the filled d bands of Au too high, so any transitions from them begin too low, in a true metal by some tenths of an eV.", "The lowest plasmon is taken as the first energy at which ε₁ rises through zero with an ε₂ under 2, or under 5 if that zero is sharp. The strongest peak of energy loss can lie far higher."], "values": {"unscreened_plasma_energy_of_free_electrons_eV": 3.38, "least_unscreened_plasma_energy_over_polarisations_eV": 3.18, "polarisation_of_plasmon_and_onset": "in the direction in which the crystal conducts best", "lowest_plasmon_eV": 4.07, "interband_onset_eV": null, "width_of_clear_window_above_plasmon_eV": 0.0, "reflectance_percent": {"450 nm": 60, "550 nm": 70, "633 nm": 72, "650 nm": 73}, "permittivity_at_633_nm": {"ε1": -10, "ε2": 7.4}, "interband_ε2": {"0.5 eV": 86, "0.75 eV": 49, "1 eV": 33, "1.25 eV": 18, "1.5 eV": 14, "2 eV": 6.9, "3 eV": 2.7, "5 eV": 3.6}, "plasmonic_quality_−ε1/ε2_at_633_nm": 1.4, "colour_CIELAB": {"L*": 87, "a*": -3, "b*": 8, "C*": 9}, "sunlight_absorbed_by_an_opaque_piece_percent": 29, "daylight_through_a_10_nm_film_percent": 51, "width_of_hyperbolic_range_eV": 0.0, "absorption_of_a_small_sphere_in_water_um2_per_um3": {"400 to 700 nm": 54, "700 to 1350 nm": 5.0}, "mean_interband_ε2_from_800_to_2500_nm": 35}, "structure": {"cell": {"a": 21.094, "b": 4.122, "c": 6.811, "beta": 98}, "sites": [["Ca", "4i", 0.0104, 0, 0.2442], ["Ca", "4i", 0.1808, 0, 0.1083], ["Ca", "4i", 0.3651, 0, 0.3845], ["Au", "4i", 0.4262, 0, 0.9973], ["Zn", "4i", 0.2412, 0, 0.5998]], "relaxed_in": "r²SCAN", "starting_structure": "a calculated one from the Alexandria database"}, "ground_state": {"method": "r²SCAN", "program": "dft", "energy_above_hull_meV_per_atom": 68, "magnetic_order": "none"}, "notes_on_the_results": {"notes": ["The free electrons' plasma energy is 3.38 eV (3.6 along b, 3.3 at 47° from a and 3.2 at 39° from c). The plasmon is given for light polarised in the direction in which the crystal conducts best. With the transitions between bands, the lowest plasmon lies at 4.07 eV, where that polarisation's ε₁ rises through zero and ε₂, with the free electrons' part, is 1.7.", "Up to 8 eV, the mean ε₂ of the transitions between bands has local peaks of 3.8 at 3.5 eV and 4.1 at 5.4 eV. For light polarised in the direction in which the crystal conducts best, the ε₂ of the transitions between bands is already over 1 at 0.3 eV, the lowest energy that is looked at, so no onset is given. It is over 1 at the plasmon, so no clear window, in which it would stay under 1, opens there.", "At 633 nm, depending on the polarisation, the reflectance runs from 68 to 76%, a contrast of 9 points by the unrounded values.", "Between 0.5 and 5 eV, a small sphere of it in water absorbs with its most prominent peak at 3.00 eV, where its cross-section for each volume is 105 μm² per μm³ and ε is −3.3 + 2.2i for the polarisation that absorbs most. The sphere's plasmon needs ε₁ near −3.5 and a small ε₂.", "From 4.01 eV to 4.42 eV, ε₁ is negative for one polarisation and positive for another, and that is the widest of several such stretches. But to count as hyperbolic it has to be larger in size than ε₂ in both, and no such range is 0.05 eV wide. Within that stretch it comes nearest at 4.14 eV, where ε is −0.52 + 2.9i at 19° from a and 0.31 + 1.7i along b."]}, "run_times": {"this_property": ["r²SCAN single point with independent-particle optics (10 atoms, 225 k-points, 173 bands, k·p interpolation between the k-points): 53 s on 16 vCPUs (AMD EPYC)."]}}